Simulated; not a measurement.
{"formula": "CaClF", "space_group": "P4/nmm", "property": "surface energy and band edges", "of": {"face": "(1 1 3)", "termination": "Cl, with Ca at 0.84 Å beneath it as cut"}, "method": {"name": "r²SCAN on a slab, with HSE06 for the band edges that are marked so", "program": "dft", "known_error": "In our tests on ten faces, ionisation energies were on average 0.4 eV off in HSE06 and 0.8 in r²SCAN, and up to 1.1 and 1.7 too low (MgO), and seven faces' affinities 0.3 and 0.4 eV off on average, and up to 0.9 and 1.2; the surface energy is untested."}, "notes": ["The band edges are the crystal's own, and leave out the face's states in the gap.", "The cut isn't flat, but goes round some atoms.", "The cut breaks 13.7 Ca–Cl (2.95 to 3.11 Å) and 6.8 Ca–F (2.35 Å) bonds per nm², for the two new faces together.", "The slab is bare and stoichiometric. A learned potential (PET-OMat) chose its cut and starting positions, from which r²SCAN relaxed it, with its middle held. A reconstruction may have been missed.", "The remaining notes are on the crystal's structure and ground state.", "The gap of a halide in r²SCAN is typically 25 to 35% too narrow, by our tests."], "caution": "Some of these results are doubtful; see the notes after them.", "structure": {"origin_choice": 2, "cell": {"a": 3.867, "c": 6.871}, "sites": [["Ca", "2c", 0.25, 0.25, 0.1932], ["Cl", "2c", 0.25, 0.25, 0.6465], ["F", "2a", 0.75, 0.25, 0]], "relaxed_in": "r²SCAN", "starting_structure": "a measured one from the Crystallography Open Database", "slab": {"atoms": 54, "thickness_A": 15.8, "surface_cell": {"a": 5.47, "b": 11.04, "gamma": 75.7}}}, "values": {"surface_energy_J_per_m2": 0.5, "ionisation_energy_eV": 7.38, "electron_affinity_eV": 1.1, "ionisation_energy_hse06_eV": 7.99, "electron_affinity_hse06_eV": 0.7, "gap_at_face_eV": 5.93, "filled_surface_states_above_valence_top_eV": 0.35, "tensile_surface_stress_averaged_over_directions_N_per_m": 0.2, "outer_atoms_move_out_from_slab_middle_A": {"Cl": -0.08}}, "ground_state": {"method": "r²SCAN", "program": "dft", "energy_above_hull_meV_per_atom": 0, "magnetic_order": "none"}, "notes_on_the_results": {"notes": ["The gap is wider than any in our tests, so the band edges may be off by more than in those."]}, "run_times": {"this_property": ["The learned potential PET-OMat, first guess at the structure, which DFT may not use (6 atoms): 10 s on 4 vCPUs (AMD EPYC).", "The learned potential PET-OMat, screening and relaxations of candidate slabs, 3 runs (at most 128 atoms): from 35 s (1 face) to 2.2 min (12 faces) on 16 vCPUs, summing to 3.4 min.", "r²SCAN relaxation in a fixed cell (12 atoms, 25 k-points, cell with vacuum, 4 steps): 3 s on one H100 GPU.", "r²SCAN single point, 2 runs: 3 s (6 atoms, 144 k-points) and 8 s (12 atoms, 36 k-points, cell with vacuum) on 4 vCPUs.", "r²SCAN relaxation in a fixed cell (18 atoms, 25 k-points, cell with vacuum, 2 steps): 17 s on 4 vCPUs (Intel Xeon).", "r²SCAN relaxation in a fixed cell, 4 runs (cell with vacuum): from 27 s (54 atoms, 9 k-points, 5 steps) to 43 s (36 atoms, 9 k-points, 5 steps) on 16 vCPUs (Intel Xeon), summing to 2.3 min.", "r²SCAN single point, 6 runs: from 8 s (6 atoms, 156 k-points) to 74 s (36 atoms, 8 k-points, cell with vacuum) on 4 vCPUs (Intel Xeon), summing to 2.9 min.", "r²SCAN single point, 4 runs (cell with vacuum): from 14 s (54 atoms, 8 k-points) to 34 s (54 atoms, 12 k-points) on 16 vCPUs, summing to 89 s.", "r²SCAN single point with band energies, 3 runs (cell with vacuum): from 15 s (18 atoms, 36 k-points, bands at 23 k-points) to 92 s (54 atoms, 8 k-points, bands at 18 k-points) on 16 vCPUs (Intel Xeon), summing to 3.0 min.", "r²SCAN single point with band energies, 2 runs (6 atoms, bands at 1 k-point): 6 s (75 k-points) and 6 s (64 k-points) on 4 vCPUs (Intel Xeon).", "HSE06 single point with band energies (6 atoms, 75 k-points, bands at 1 k-point): 6 s on 16 vCPUs (AMD EPYC).", "HSE06 single point, 3 runs (cell with vacuum): from 14 s (12 atoms, 16 k-points) to 1.7 min (36 atoms, 9 k-points) on 16 vCPUs (Intel Xeon), summing to 2.9 min.", "Together these used 3.8 vCPU-hours and 3 s of an H100.", "These runs were for 3 cuts of its faces together."]}}